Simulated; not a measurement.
{"formula": "BaCeAlS4", "space_group": "P2_1/m", "property": "band gap", "method": {"name": "HSE06, without phonons or spin–orbit coupling", "program": "dft", "known_error": "We have no test on such magnets, and in our tests on 44 magnetic insulators of 3d metals HSE06 missed the measured gap by 0.7 eV on average."}, "notes": ["Whether the gap is direct is judged in the zone of the magnetic cell, which is twice as large as the crystal's primitive cell and folds its bands.", "The remaining notes are on the crystal's structure and ground state.", "r²SCAN leaves the 4f electron of trivalent Ce at the Fermi level, which can make an insulator a metal. A partly filled 4f shell has several states in r²SCAN, and a calculation can end in one that is up to 0.1 eV per atom above the lowest.", "r²SCAN+rVV10 can choose the wrong magnetic order, or give one to a crystal that really has none."], "values": {"band_gap_eV": 2.61, "gap_type": "indirect", "least_direct_gap_eV": 2.87}, "structure": {"cell": {"a": 6.617, "b": 6.629, "c": 8.496, "beta": 108}, "sites": [["Ba", "2e", 0.2355, 0.25, 0.4339], ["Ce", "2e", 0.2727, 0.25, 0.9467], ["Al", "2e", 0.7242, 0.25, 0.8142], ["S", "2e", 0.9197, 0.25, 0.643], ["S", "2e", 0.9227, 0.25, 0.0782], ["S", "4f", 0.4948, 0.5061, 0.7677]], "relaxed_in": "r²SCAN+rVV10", "starting_structure": "a calculated one from the Alexandria database"}, "ground_state": {"method": "r²SCAN+rVV10", "program": "dft", "energy_above_hull_meV_per_atom": 11, "band_gap_eV": 1.0, "magnetic_order": "antiferromagnetic"}, "run_times": {"this_property": ["HSE06 single point with band energies (28 atoms, 12 k-points, bands at 6 k-points, spin-polarised): 29 min on 32 vCPUs (AMD EPYC)."]}}